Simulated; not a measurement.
{"formula": "Cs2Zn2F7", "space_group": "Cmmm", "property": "magnetic ground state among collinear orders", "method": {"name": "r²SCAN", "program": "dft", "known_error": "On oxides and halides that come out as metals without a U in our tests, it told rightly whether a magnet has a net moment or is an antiferromagnet in 25 of 44, and gave moments to 32 of 38 that have no magnetic order. Its competing phases and elements may have used any of our builds. Put on one zero, their energies agreed within 0.13 meV per atom in nine of ten, but about one magnetic run in fifty ended in another state."}, "notes": ["The moments are spins alone, and a site's is that within a sphere whose radius is about 0.4 of its atom's shortest bond.", "A label such as F2 counts that element's sites, in the structure's order.", "Without a U, r²SCAN can turn an insulating oxide or halide with moments into a metal.", "r²SCAN can give a metal moments that are too large, or that the real one lacks, and can choose the wrong order."], "caution": "Some of these results are doubtful; see the notes after them.", "values": {"magnetic_order": "antiferromagnetic", "kind_of_order_is_decided_in_this_method": false, "net_moment_μB_per_formula_unit": 0.0, "site_moments_μB": {"Zn": [0.17, -0.17], "F2": [0.13, -0.13], "F3": [0.09, -0.09]}, "list_of_orders": [{"order": "spins opposed in none of the bridged Zn–Zn pairs at 3.97 Å, all of the other Zn–Zn pairs at 3.97 Å and half of the Zn–Zn pairs at 6.32 Å", "energy_meV_per_magnetic_atom": -3.1}, {"order": "spins opposed in all of the bridged Zn–Zn pairs at 3.97 Å, none of the other Zn–Zn pairs at 3.97 Å and half of the Zn–Zn pairs at 6.32 Å", "energy_meV_per_magnetic_atom": -2.9}, {"order": "the ground state's order (spins opposed in none of the bridged Zn–Zn pairs at 3.97 Å, none of the other Zn–Zn pairs at 3.97 Å and all of the Zn–Zn pairs at 6.32 Å)", "energy_meV_per_magnetic_atom": -0.9}, {"order": "parallel spins", "energy_meV_per_magnetic_atom": 0}]}, "structure": {"cell": {"a": 7.941, "b": 12.643, "c": 3.891}, "sites": [["Cs", "4i", 0, 0.2755, 0], ["Zn", "4h", 0.25, 0, 0.5], ["F", "2c", 0.5, 0, 0.5], ["F", "4g", 0.2219, 0, 0], ["F", "8q", 0.2138, 0.144, 0.5]], "relaxed_in": "r²SCAN", "starting_structure": "a calculated one from the Alexandria database"}, "ground_state": {"method": "r²SCAN", "program": "dft", "energy_above_hull_meV_per_atom": 58}, "notes_on_the_results": {"notes": ["By their coarse meshes of k-points, the list's energies can be several meV off.", "The magnetic order is undecided, since the lowest states are too close to rank with confidence. One of them has a net moment of 1.0 μB per formula unit, and the values are for another. Spins are parallel out to 5.56 Å, and opposed in all of the Zn–Zn pairs at 6.32 Å and in all at 7.42 Å. The spins form alternating (010) layers, 6.3 Å apart. The pairs that F bridges at over 140° are Zn–F–Zn at 3.89 Å (167°) and 3.97 Å (180°), all parallel.", "This is the lowest state found from 13 collinear starts. The list's distances and energies, per Zn, are from rougher runs with fewer k-points, on the structure relaxed from parallel spins. With the full k-points, and relaxed only where that promised a gain, this state lies 3.8 meV per Zn below parallel spins. Relaxing this order promised next to no gain, so its structure is the one to which the parallel start relaxed. The order that is lowest in the list ends 2.3 meV per Zn above this one. The list leaves out further states, from +0.1 up."]}}